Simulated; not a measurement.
{"formula": "AgAu3Al", "space_group": "P2_1/c", "property": "orbital make-up of the electronic states", "method": {"name": "r²SCAN, with Löwdin's projections of the states", "program": "our DFT code", "known_error": "In our tests on 61 crystals, our DFT code and VASP agreed within 0.05 eV on a centre and 1 point on a share nine times in ten, but another choice of orbitals often changes a share by 10 to 60% of itself, and typically moves a centre by 0.1 eV, or by 0.3 for an early metal's d and 0.7 for a metal's p."}, "notes": ["Our DFT code projects the states on free atoms' orbitals, made orthogonal by Löwdin's method, and our own script averages over energy, so counts and shares are approximate.", "A shell's centre is the mean energy of the middle 80% of its filled states, over all its element's atoms, and its marks are the means around their 10% and 90% points. Its count includes its share of the bonds, so a formally empty shell has one too.", "Energies are from the Fermi level, and states are counted down to −12 eV, or −17 for Al 3p. A shell may have gaps between its marks, so its centre is a mean and needn't be a level. Weight in a distant band can pull a mark far out, and the centre too.", "Densities of states are of both spins, and are converged to about 5%, except beside narrow peaks and in dips. Those at the Fermi level are averaged over about 0.1 eV, so beside a steep edge they take in its tail.", "These states are calculated without spin–orbit coupling, which would split Au 5d."], "caution": "Some of these results are doubtful; see the notes after them.", "values": {"filled_shells": {"Ag 4d": {"electrons_per_atom": 9.8, "centre_eV": -4.77, "lower_mark_eV": -6.4, "upper_mark_eV": -3.3}, "Au 5d": {"electrons_per_atom": 9.7, "centre_eV": -4.85, "lower_mark_eV": -6.6, "upper_mark_eV": -3.1}, "Al 3p": {"electrons_per_atom": 2.4, "centre_eV": -4.29, "lower_mark_eV": -7.6, "upper_mark_eV": -0.6}}, "states_at_the_fermi_level_per_eV_per_atom": 0.28, "mean_states_per_eV_per_atom_in_ranges_from_the_fermi_level": {"−1.5 to 0 eV": 0.28, "−0.3 to 0 eV": 0.26, "0 to 0.3 eV": 0.29, "0 to 1.5 eV": 0.29}, "shares_at_the_fermi_level_percent": {"Al 3p": 26, "Au 5d": 16, "Ag 4d": 4, "the rest": 54}, "states_at_the_fermi_level_per_eV_per_atom_of_its_element": {"Ag 4d": 0.052, "Au 5d": 0.075, "Al 3p": 0.37}}, "structure": {"cell": {"a": 7.216, "b": 6.556, "c": 8.02, "beta": 110.16}, "sites": [["Ag", "4e", 0.2148, 0.0211, 0.2307], ["Au", "4e", 0.0657, 0.694, 0.9851], ["Au", "4e", 0.2024, 0.051, 0.8625], ["Au", "4e", 0.3807, 0.1057, 0.6041], ["Al", "4e", 0.4349, 0.708, 0.5722]], "relaxed_in": "r²SCAN", "starting_structure": "a calculated one from the Alexandria database"}, "ground_state": {"method": "r²SCAN", "program": "our DFT code", "energy_above_hull_meV_per_atom": 52, "magnetic_order": "none"}, "notes_on_the_results": {"notes": ["Within 1.5 eV of the Fermi level the density of states, per eV and atom and averaged over about 0.1 eV, is highest (0.34) at +1.35 eV. Within 1.5 eV of the Fermi level it is lowest (0.25) at −1.25 eV.", "The rest of the states lies in shells that aren't named, such as most elements' outer s, or in no orbital, as between the atoms. At the Fermi level it is so large that the named shells are a poor description. Most metals' empty p shells aren't projected on, so their neighbours' counts and shares take in part of that weight."]}, "run_times": {"this_property": ["Our DFT code, r²SCAN single point with density of states (20 atoms, 180 k-points, 900-point k-mesh for the density of states): 3.0 min on 16 vCPUs (Intel Xeon)."]}}